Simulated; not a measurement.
{"formula": "YCu3S3", "space_group": "R-3", "property": "Bader charges", "method": {"name": "r²SCAN, with Bader's analysis of the density", "program": "our DFT code", "known_error": "In our tests on over 100 crystals, our DFT code's and VASP's mean charges of an element differed by 0.01 e in the median, and by about 0.3 e at most, in perchlorates, where our DFT code's match a calculation with all the electrons."}, "notes": ["A Bader charge is not an oxidation state: in a salt it's usually smaller, and in an alloy it also counts how the atoms share the space.", "Our own script averages the atoms' charges, and gives any maximum of the density on a bond between two like atoms of a non-metal or metalloid to those atoms.", "The remaining notes are on the crystal's structure and ground state.", "r²SCAN puts Cu's and Ag's filled d levels too high, so such a compound's gap is typically 0.6 to 1.1 eV too narrow, and can close."], "structure": {"cell": {"a": 6.658, "c": 19.115}, "sites": [["Y", "6c", 0, 0, 0.1665], ["Cu", "18f", 0.0001, 0.3389, 0.6237], ["S", "18f", -0.0002, 0.334, 0.0824]], "relaxed_in": "r²SCAN", "starting_structure": "a calculated one from the Materials Project"}, "values": {"mean_charges_e": {"Y": 1.93, "Cu": 0.48, "S": -1.13}, "mean_basin_volumes_Å3": {"Y": 14.0, "Cu": 12.8, "S": 23.3}}, "ground_state": {"method": "r²SCAN", "program": "our DFT code", "energy_above_hull_meV_per_atom": 0, "magnetic_order": "none"}, "notes_on_the_results": {"notes": ["The remaining notes are on the crystal's structure and ground state.", "An estimate puts this formula's other structure higher. It rests on a stored DFT result in our DFT code's r²SCAN+rVV10, shifted by a fit to the scale of our DFT code's r²SCAN. Only the shift depends on a structure that a learned potential relaxed."]}, "run_times": {"this_property": ["Our DFT code, r²SCAN single point with Bader charges (14 atoms, 196 k-points): 29 s on 4 vCPUs (AMD EPYC)."]}}